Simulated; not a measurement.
{"formula": "RbCu2I3", "space_group": "Pnma", "property": "relaxed structure and formation energy", "method": {"name": "r²SCAN+rVV10", "program": "our DFT code", "known_error": "On compounds with a large volume per atom in our tests, it missed measured formation enthalpies by 0.06 eV per atom and volumes by 1.7% on average. Its competing phases and elements may have used any of our builds. Put on one zero, their energies agreed within 0.13 meV per atom in nine of ten, but about one magnetic run in fifty ended in another state."}, "notes": ["The values with spin–orbit coupling rest on a further run, with no atom moved. All the others leave it out. In our tests on six compounds, our DFT code and VASP differed by 0.01 eV per atom on average in the coupling's effect on the formation energy.", "The hull is built from a list of measured and predicted phases of these elements, in the same method. Most of those were relaxed by a learned potential and then loosely by DFT, which in a few left the potential's cell as it was.", "In our tests the cohesive energies of 22 transition metals missed by 0.4 eV per atom on average, and a compound carries its elements' errors in proportion.", "A label such as I1 counts that element's sites, in the structure's order.", "The formation energy is relative to bcc Rb, fcc Cu and solid I₂.", "r²SCAN binds monovalent Cu in halides too weakly against divalent Cu and the metal, by 0.3 to 0.5 eV for each Cu atom in our tests against measurement. So it makes the real CuCl, CuBr and CuI unstable, and halides with less Cu too stable.", "r²SCAN+rVV10 puts Cu's and Ag's filled d levels too high, so such a compound's gap is typically 1 to 2 eV too narrow, and can close.", "With spin–orbit coupling a gap in r²SCAN+rVV10 is usually too narrow, so it needn't be nearer the real one than the gap without."], "caution": "Some of these results are doubtful; see the notes after them.", "values": {"formation_energy_eV_per_atom": -0.694, "energy_above_hull_meV_per_atom": 5, "cohesive_energy_eV_per_atom": 2.94, "band_gap_eV": 2.67, "gap_is_direct": true, "least_direct_gap_eV": 2.67, "density_g_per_cm3": 5.0, "volume_Å3_per_atom": 32.85, "magnetic_order": "none", "formation_energy_with_spin_orbit_eV_per_atom": -0.68, "band_gap_with_spin_orbit_eV": 2.56, "least_direct_gap_with_spin_orbit_eV": 2.56, "dimensions_of_bonding": 3, "is_polar": false, "nearest_neighbours_Å": {"Cu–Cu": 2.58, "Cu–I": 2.6, "Rb–I": 3.61}, "neighbours": {"Rb": "8 I at 3.61 to 3.88 Å", "Cu": "2 Cu at 2.58 and 2.60 Å and 4 I at 2.60 to 2.71 Å [CuI₄ tetrahedron, angles 96 to 122°]", "I1": "4 Cu (2 at 2.68 and 2 at 2.71 Å) and 2 Rb at 3.88 Å", "I2": "2 Cu at 2.60 Å (60° apart) and 3 Rb (2 at 3.61 and 1 at 3.69 Å)", "I3": "2 Cu at 2.61 Å (59° apart) and 3 Rb (2 at 3.69 and 1 at 3.83 Å)"}, "lowest_mixture_of_other_formulas": [{"formula": "Cu4I5", "space_group": "I-4", "share_of_atoms": 0.6, "formation_energy_eV_per_atom": -0.215, "structure_is_from": "OQMD"}, {"formula": "RbI", "space_group": "Fm-3m", "share_of_atoms": 0.333, "formation_energy_eV_per_atom": -1.71, "structure_is_from": "the Materials Project"}, {"formula": "Cu", "share_of_atoms": 0.067}], "energy_above_that_mixture_meV_per_atom": 5}, "structure": {"cell": {"a": 13.689, "b": 5.185, "c": 11.109}, "sites": [["Rb", "4c", 0.1797, 0.25, 0.0245], ["Cu", "8d", 0.0207, 0.001, 0.3397], ["I", "4c", 0.1095, 0.25, 0.5239], ["I", "4c", 0.3314, 0.25, 0.7503], ["I", "4c", 0.4266, 0.25, 0.3278]], "relaxed_in": "r²SCAN+rVV10", "before_relaxation": {"source": "a calculated one from the Materials Project", "space_group": "Pnma", "cell": {"a": 13.899, "b": 5.4, "c": 11.244}, "sites": [["Rb", "4c", 0.1862, 0.25, 0.0142], ["Cu", "8d", 0.0082, 0.001, 0.3379], ["I", "4c", 0.1086, 0.25, 0.5107], ["I", "4c", 0.3539, 0.25, 0.7337], ["I", "4c", 0.3979, 0.25, 0.3074]]}}, "notes_on_the_results": {"notes": ["DFT reaches this structure both by itself and after a learned potential has taken the relaxation's first steps. No distortion of lower symmetry was looked for, except any that an order of spins or orbitals brings, so the crystal may be unstable against one.", "The crystal's relaxation moved far from the starting structure.", "Through its 4 I, Cu shares edges with 3 Cu, and corners with 2 Cu (Cu–I–Cu 111°). That count leaves out Rb.", "Another structure of this formula, one from the Materials Project in space group Cmcm, lies 6 meV per atom above the crystal.", "No moments survive from a start with parallel spins.", "The band gap is direct, at Γ. The valence bands are as high at the zone-boundary point k = (0.5, 0, 0), to within 0.01 eV. Here k is in the reciprocal axes of the conventional cell.", "Its band edges weren't searched for again with spin–orbit coupling, so its gap with that may be too wide."]}, "run_times": {"relaxation_and_ground_state": ["Our DFT code, r²SCAN+rVV10 single point, 4 runs (24 atoms): from 36 s (8 k-points) to 2.0 min (12 k-points, spin-polarised) on 4 vCPUs, summing to 5.1 min.", "Our DFT code, r²SCAN+rVV10 relaxation (24 atoms, 12 k-points, 5 steps): 23 s on 16 vCPUs (AMD EPYC).", "Our DFT code, r²SCAN+rVV10 relaxation (24 atoms, 8 k-points, 6 steps): 48 s on 4 vCPUs (AMD EPYC).", "Our DFT code, r²SCAN+rVV10 single point with band energies (24 atoms, 12 k-points, bands at 36 k-points): 3 s on one H100 GPU.", "Our DFT code, r²SCAN+rVV10 single point with band energies, 2 runs (24 atoms, 12 k-points): 20 s (bands at 7 k-points) and 63 s (bands at 12 k-points) on 4 vCPUs.", "Our DFT code, r²SCAN+rVV10+SOC single point with band energies (24 atoms, 8 k-points, bands at 12 k-points): 48 s on 16 vCPUs (AMD EPYC).", "Together these used 48 vCPU-minutes and 3 s of an H100."]}}